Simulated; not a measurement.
{"formula": "Cs4RbK3F8", "space_group": "R-3m", "property": "refractive index and optical absorption", "method": {"name": "r²SCAN by independent particles, moved to HSE06's gap, without excitons, local fields, phonons or spin–orbit coupling", "program": "dft", "known_error": "In our tests on 54 crystals with direct gaps over 1.2 eV, it missed the refractive index measured below the gap by 3% on average, while Abbe numbers were about a quarter too high, and absorption near the edge was often only half the measured."}, "notes": ["The onsets rest on HSE06's gap, which is too narrow in such halides, and leave out excitons, which lower a real edge and so take back part of that error. In our tests on five, that gap lay from 1.5 eV under the measured edge of absorption to 0.3 above it.", "The remaining notes are on the crystal's structure and ground state.", "The gap of a halide in r²SCAN is typically 25 to 35% too narrow, by our tests."], "structure": {"cell": {"a": 8.053, "c": 19.868}, "sites": [["Cs", "3a", 0, 0, 0], ["Cs", "9e", 0.5, 0, 0], ["Rb", "3b", 0, 0, 0.5], ["K", "9d", 0.5, 0, 0.5], ["F", "6c", 0, 0, 0.2403], ["F", "18h", 0.1633, 0.8367, 0.0923]], "relaxed_in": "r²SCAN", "starting_structure": "a calculated one from the Alexandria database"}, "values": {"refractive_index_at_long_wavelengths": 1.48, "electronic_permittivity": 2.19, "refractive_index_at_589_nm": 1.49, "refractive_index_at_589_nm_by_polarisation": {"across c": 1.49, "along c": 1.48}, "birefringence_at_long_wavelengths": 0.005, "birefringence_at_589_nm": 0.005, "abbe_number": 82, "onset_of_direct_absorption_at_1_per_μm_eV": 7.79, "onset_above_band_gap_eV": 0.26, "onset_of_direct_absorption_at_10_per_μm_eV": 8.5, "direct_absorption_at_589_nm_per_μm": 0, "efficiency_of_an_ideal_solar_cell_0.5_μm_thick_by_direct_absorption_percent": 0.0}, "ground_state": {"method": "r²SCAN", "program": "dft", "energy_above_hull_meV_per_atom": 21, "magnetic_order": "none"}, "notes_on_the_results": {"notes": ["Every transition is moved up by 1.18 eV, which makes the least direct gap 7.52 eV, as in HSE06. That is also its band gap. The calculated cell is nearly 4 copies of a smaller one, whose bands it folds together, so the least direct gap here may be an indirect gap of that smaller cell.", "The transition across r²SCAN's least direct gap, at Γ in this cell's folded zone, is weak: its Kane energy 2|p|²/m is 0.03 eV, as a mean over polarisations (0.00 across c and 0.09 along c). The first transition at that point whose mean Kane energy is 1 eV or more lies 0.25 eV higher.", "The polarisations' onsets lie close together: their spread, from where one reaches 1 per μm to where all do, is 0.07 eV.", "Up to 15 eV, the mean ε₂, smoothed by 0.1 eV, has peaks of 1.9 at 10.6 eV and 2.7 at 13.7 eV."]}, "run_times": {"this_property": ["HSE06 single point with band energies (16 atoms, 16 k-points, bands at 2 k-points): 18 s on 16 vCPUs (Intel Xeon).", "r²SCAN single point with independent-particle optics (16 atoms, 4×4×4 k-mesh, 139 bands, k·p interpolation between the k-points): 64 s on 4 vCPUs (Intel Xeon).", "r²SCAN single point with independent-particle optics (16 atoms, 4×4×4 k-mesh, 1 k-point for the optics, 45 empty bands): 36 s on 4 vCPUs (Intel Xeon).", "Together these used 11 vCPU-minutes."]}}